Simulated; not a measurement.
{"formula": "NiMn2O4", "space_group": "Imma", "property": "relaxed structure and formation energy", "method": {"name": "r²SCAN+U (U = 2.4 eV on Ni and 1.7 eV on Mn)", "program": "dft", "known_error": "On oxides and halides with a U in our tests, it missed measured formation enthalpies by 0.03 eV per atom and volumes by 1% on average. Its competing phases and elements may have used any of our builds. Put on one zero, their energies agreed within 0.13 meV per atom in nine of ten, but about one magnetic run in fifty ended in another state."}, "notes": ["A learned potential took the relaxation's first steps, and DFT finished it. No distortion of lower symmetry was looked for, except any that an order of spins or orbitals brings, so the crystal may be unstable against one.", "The hull is built from a list of measured and predicted phases of these elements, in the same method. Most of those were relaxed by a learned potential and then loosely by DFT, which in a few left the potential's cell as it was.", "The energies of the metals with a U, and of O₂, F₂ and Cl₂, each have a shift that is fitted to measured formation enthalpies.", "A label such as Mn1 counts that element's sites, in the structure's order.", "The formation energy is relative to Ni's fitted energy, Mn's fitted energy and O₂'s fitted energy.", "The relaxed crystal is itself among the listed phases, one from the Materials Project.", "In our tests on oxides, the gap in r²SCAN with a U missed measured ones by 0.5 eV on average, and was about as often too wide as too narrow.", "r²SCAN+U can choose the wrong magnetic order, or give one to a crystal that really has none."], "values": {"formation_energy_eV_per_atom": -1.79, "energy_above_hull_meV_per_atom": 17, "band_gap_eV": 0.55, "gap_is_direct": false, "least_direct_gap_eV": 0.93, "density_g_per_cm3": 5.21, "volume_Å3_per_atom": 10.6, "magnetic_order": "ferrimagnetic", "kind_of_order_is_decided_in_this_method": true, "net_moment_μB_per_formula_unit": 6.0, "dimensions_of_bonding": 3, "is_polar": false, "nearest_neighbours_Å": {"Mn–O": 1.9, "Ni–O": 2.03}, "neighbours": {"Ni": "6 O (4 at 2.03 and 2 at 2.11 Å) [NiO₆ octahedron, angles 80 to 100°]", "Mn1": "6 O (2 at 1.90 and 4 at 1.96 Å) [MnO₆ octahedron, angles 82 to 98°]", "Mn2": "4 O (2 at 1.98 and 2 at 2.04 Å) [MnO₄ tetrahedron]", "O1": "3 Mn (2 at 1.96 and 1 at 2.04 Å) and 1 Ni at 2.11 Å", "O2": "2 Mn at 1.90 and 1.98 Å and 2 Ni at 2.03 Å"}, "shortest_distances_of_other_pairs_Å": {"Mn–Mn": 2.94, "Ni–Ni": 2.96, "Ni–Mn": 2.98}, "lowest_mixture_of_other_formulas": [{"formula": "Mn3O4", "space_group": "I4_1/amd", "share_of_atoms": 0.5, "formation_energy_eV_per_atom": -2.061}, {"formula": "NiMnO3", "space_group": "R-3", "share_of_atoms": 0.357, "formation_energy_eV_per_atom": -1.655, "structure_is_from": "the Materials Project"}, {"formula": "NiO", "space_group": "Fm-3m", "share_of_atoms": 0.143, "formation_energy_eV_per_atom": -1.234, "structure_is_from": "the Materials Project"}], "energy_above_that_mixture_meV_per_atom": 8}, "measured": ["Measured on NiMn2O4 (spinel, Fd-3m): saturation moment per atom 0.25 μB.", "Measured on NiMn2O4 (phase not stated): saturation moment per atom 0.25 μB (4.2 K, cation distribution parameter y = 0.93).", "Measured on Mn2NiO4 (Fd-3m): volume 10.77 Å³/atom (diffraction)."], "structure": {"cell": {"a": 5.885, "b": 5.921, "c": 8.516}, "sites": [["Ni", "4a", 0, 0, 0], ["Mn", "4c", 0.25, 0.25, 0.25], ["Mn", "4e", 0, 0.25, 0.6149], ["O", "8h", 0, 0.0324, 0.2468], ["O", "8i", 0.2329, 0.25, 0.027]], "relaxed_in": "r²SCAN+U (U = 2.4 eV on Ni and 1.7 eV on Mn)", "before_relaxation": {"source": "a calculated one from the Materials Project", "space_group": "Imma", "cell": {"a": 5.865, "b": 5.943, "c": 8.442}, "sites": [["Ni", "4a", 0, 0, 0], ["Mn", "4c", 0.25, 0.25, 0.25], ["Mn", "4e", 0, 0.25, 0.6194], ["O", "8h", 0, 0.0321, 0.2472], ["O", "8i", 0.234, 0.25, 0.0244]]}}, "notes_on_the_results": {"notes": ["Through its 6 O, Ni shares edges with 2 Ni and 4 Mn, and corners with 6 Mn. Through its 6 O, Mn1 shares edges with 4 Ni and 2 Mn, and corners with 6 Mn (Mn–O–Mn 122 to 125°). Through its 4 O, Mn2 shares corners with 6 Ni and 6 Mn (Mn–O–Mn 122 to 125°).", "The crystal lies 17 meV per atom above another structure of this formula, one built by analogy with a form of NiAl₂O₄, in space group P4_122. That structure has a formation energy of −1.807 eV per atom and 10.7 Å³ per atom, and is listed with 28 atoms in its primitive cell. On its own mesh of k-points, that structure's gap is 1.2 eV in r²SCAN+U (a full calculation may find another magnetic order, and a gap that differs by about 1 eV).", "Occupations of the d shells' natural orbitals, out of 1 for each spin, with U = 1.7 eV on Mn and 2.4 eV on Ni: Ni, majority 1.00 × 3, 0.99 × 2 and minority 1.00, 0.99 × 2, 0.18, 0.15; Mn1, majority 1.00, 0.99 × 2, 0.56 × 2 and minority 0.29, 0.27, 0.11 × 2, 0.08; Mn2, majority 0.99 × 2, 0.97, 0.96 × 2 and minority 0.09, 0.08 × 2, 0.04 × 2.", "The band gap is indirect, from Γ to a point near k = (0.37, 0.49, 0). Both edges of the gap belong to the majority spin. The least direct gap within one spin lies at a point near k = (0.35, 0.37, 0). Here k is in the reciprocal axes of the conventional cell."]}, "run_times": {"relaxation_and_ground_state": ["The learned potential PET-OMat, first guess at the structure, which DFT may not use (14 atoms): 10 s on 4 vCPUs (AMD EPYC).", "r²SCAN+U single point, 20 runs (14 atoms, spin-polarised): from 11 s (5×5×5 k-mesh, light settings) to 32 s (245 k-points) on 4 vCPUs (AMD EPYC), summing to 6.2 min.", "r²SCAN+U single point, 8 runs (spin-polarised): from 10 s (14 atoms, 245 k-points) to 16 s (14 atoms, 5×5×5 k-mesh, light settings) on 16 vCPUs (AMD EPYC), summing to 1.8 min.", "r²SCAN+U search for the lowest filling of the orbitals (14 atoms, 16 k-points, spin-polarised, light settings): 21 s on 4 vCPUs (AMD EPYC).", "r²SCAN+U relaxation, 4 runs (14 atoms, 5×5×5 k-mesh, spin-polarised, 6 steps): 13 to 22 s each on 16 vCPUs (AMD EPYC), summing to 64 s.", "r²SCAN+U single point with band energies, 3 runs (14 atoms, 245 k-points, spin-polarised): from 10 s (bands at 10 k-points) to 21 s (bands at 156 k-points) on 16 vCPUs (AMD EPYC), summing to 42 s.", "Together these used 84 vCPU-minutes."]}}